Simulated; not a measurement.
{"formula": "C14H16CuN6S2", "space_group": "Cmc2_1", "property": "effective masses", "method": {"name": "r²SCAN+rVV10 without spin–orbit coupling or phonons, as the bare bands' conductivity masses, averaged over each edge's carriers at 300 K", "program": "The DFT code and BoltzTraP2 26.3.1"}, "notes": ["A carrier's mass is the harmonic mean over directions.", "The distance to the next band is the least at one k-point, among the states within 0.1 eV of the edge.", "A density-of-states mass is that of one band with both spins which would hold as many carriers.", "The moments are held in their order, which a real crystal may have lost at 300 K. Another order, even of nearly the same energy, can halve or double a heavy mass.", "Values are capped at 50 mₑ. A heavier mass is only rough, and the interpolation's noise can make it far too light.", "Coordinates of k are in the reciprocal axes of the conventional cell.", "The remaining notes are on the crystal's structure and ground state.", "Without a U, the gap in r²SCAN+rVV10 of a compound with moments on an open d shell can be several times too narrow.", "r²SCAN+rVV10 can choose the wrong magnetic order, or give one to a crystal that really has none."], "caution": "Some of these results are doubtful; see the notes after them.", "values": {"electron_mass_mₑ": "over 50", "electron_masses_by_direction_mₑ": {"along c": 22, "along b": "over 50", "along a": "over 50"}, "electron_density_of_states_mass_mₑ": 9.2, "effective_density_of_conduction_states_at_300_K_per_cm3": 7e+20, "conduction_bottom_at": "zone-boundary point k = (0.5, 0.5, 0)", "distance_to_the_next_conduction_band_of_its_spin_eV": 0.0, "distance_to_the_conduction_bottom_of_the_other_spin_eV": 1.84, "hole_mass_mₑ": 2.9, "hole_masses_by_direction_mₑ": {"along c": 1.6, "along b": 2.7, "along a": 22}, "hole_density_of_states_mass_mₑ": 1.9, "effective_density_of_valence_states_at_300_K_per_cm3": 6.7e+19, "valence_top_at": "zone-boundary point k = (1, 0, 0)", "distance_to_the_next_valence_band_of_its_spin_eV": 0.07, "distance_to_the_valence_top_of_the_other_spin_eV": 0.07}, "structure": {"cell": {"a": 17.821, "b": 14.154, "c": 6.515}, "sites": [["Cu", "4a", 0, 0.1286, 0.0018], ["C", "4a", 0, 0.0816, 0.4944], ["C", "4a", 0, 0.3297, 0.8147], ["C", "8b", 0.12, 0.3597, 0.2045], ["C", "8b", 0.1449, 0.1603, 0.8036], ["C", "8b", 0.157, 0.0864, 0.1169], ["C", "8b", 0.2211, 0.1578, 0.7696], ["C", "8b", 0.2337, 0.083, 0.0989], ["C", "8b", 0.2314, 0.3826, 0.419], ["N", "4a", 0, -0.006, 0.0701], ["N", "4a", 0, 0.258, 0.9049], ["N", "8b", 0.1121, 0.1244, 0.9722], ["N", "8b", 0.1571, 0.3905, 0.3899], ["H", "8b", 0.0605, 0.3737, 0.2212], ["H", "8b", 0.1078, 0.1917, 0.6909], ["H", "8b", 0.1275, 0.2842, 0.1771], ["H", "8b", 0.1238, 0.413, 0.5064], ["H", "8b", 0.1289, 0.0577, 0.2508], ["H", "8b", 0.1404, 0.3988, 0.0702], ["H", "8b", 0.2329, 0.4482, 0.7204], ["H", "8b", 0.2432, 0.1868, 0.6283], ["S", "4a", 0, 0.186, 0.3944], ["S", "4a", 0, 0.4294, 0.6918]], "relaxed_in": "r²SCAN+rVV10", "starting_structure": "a measured one from the Crystallography Open Database"}, "ground_state": {"method": "r²SCAN+rVV10", "program": "dft", "energy_above_hull_meV_per_atom": 197, "magnetic_order": "ferromagnetic", "kind_of_order_is_decided_in_this_method": false}, "notes_on_the_results": {"notes": ["The conduction band comes within 0.02 eV of its bottom at the zone-boundary point k = (1, 0, 0) too.", "Electrons, whose edge lies at the zone-boundary point k = (0.5, 0.5, 0): 22.2 mₑ along c, 350 along b and 5800 along a, with a harmonic mean of 62. Their band comes within 0.02 eV of that edge at the zone-boundary point k = (1, 0, 0), where the gap counts as direct. Their density-of-states mass, that of one band with both spins which would hold as many carriers as all their valleys do, is 9.22 mₑ. At the edge's own wavevector, the next band of its spin lies 0.12 eV higher. Among the states within 0.1 eV of the edge, that vertical distance falls to zero. The other spin's edge lies about 1.84 eV higher.", "The gap of these bands, 1.40 eV, is well under HSE06's, 3.16, but HSE06 can overstate the gaps of such compounds, so either may be the nearer.", "The remaining notes are on the crystal's structure and ground state.", "The magnetic order is undecided, since the lowest states are too close to rank with confidence."], "on_the_method": {"known_error": "We have no test on magnets or on bands as narrow as its electrons', whose masses depend strongly on the functional, and whose real carriers often hop as small polarons."}}, "run_times": {"this_property": ["r²SCAN+rVV10 single point with band energies, 6 runs (78 atoms, 64 k-points, spin-polarised): from 54 s (bands at 1 k-point) to 8.2 min (bands at 320 k-points) on 16 vCPUs (AMD EPYC), summing to 18 min.", "BoltzTraP2, band interpolation and Boltzmann transport (78 atoms, 14 bands, 123 irreducible k-points): 4 s on 4 vCPUs (AMD EPYC).", "Together these used 4.8 vCPU-hours."]}}